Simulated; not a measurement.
{"formula": "La2MnAuC", "space_group": "P4/mmm", "property": "optical response and colour of a metal", "method": {"name": "r²SCAN", "program": "dft", "known_error": "In our tests on 21 metals, its reflectance near 633 nm missed the measured one by 4 percentage points in the median, but by 19 to 28 in copper, TiN and AuAl₂, and in an earlier test by 38 in VN."}, "notes": ["The spectrum is that of independent particles, without local fields or spin–orbit coupling. The free electrons' damping isn't calculated, but taken as 0.1 eV. The transitions between bands are smeared by 0.1 eV, and their lifetimes, which would smooth peaks and dips, are left out.", "A reflectance is a flat surface's at normal incidence, and the colour is that of its mirror reflection in daylight. They and ε are means over polarisations. The film is free-standing and has that mean ε, and the sunlight is AM1.5G. The sphere is far smaller than the wavelength, and a value for a range is a mean over photon energy.", "r²SCAN puts the filled d bands of Au too high, so any transitions from them begin too low, in a true metal by some tenths of an eV. These are the figures of the magnetic order that is given, and can change much with that order. The plasma energy and colour can be far off if the moments are false. r²SCAN misplaces the f levels of La, so the transitions from or to them are unreliable.", "The lowest plasmon is taken as the first energy at which ε₁ rises through zero with an ε₂ under 2, or under 5 if that zero is sharp. The strongest peak of energy loss can lie far higher. Over 8 eV ε₁ often grazes zero, so the plasmon can be many eV wide, and another zero could have counted. Its energy hasn't been tested against measurement.", "The remaining notes are on the crystal's structure and ground state.", "r²SCAN can give a metal moments that are too large, or that the real one lacks, and can choose the wrong order."], "values": {"unscreened_plasma_energy_of_free_electrons_eV": 2.93, "least_unscreened_plasma_energy_over_polarisations_eV": 2.52, "polarisation_of_plasmon_and_onset": "across c", "lowest_plasmon_eV": 12.32, "interband_onset_eV": null, "reflectance_percent": {"450 nm": 43, "550 nm": 48, "633 nm": 50, "650 nm": 51}, "permittivity_at_633_nm": {"ε1": -0.79, "ε2": 14}, "interband_ε2": {"0.5 eV": 44, "0.75 eV": 29, "1 eV": 32, "1.25 eV": 22, "1.5 eV": 19, "2 eV": 14, "3 eV": 8.2, "5 eV": 7.8}, "plasmonic_quality_−ε1/ε2_at_633_nm": 0.06, "colour_CIELAB": {"L*": 74, "a*": 2, "b*": 5, "C*": 5}, "sunlight_absorbed_by_an_opaque_piece_percent": 48, "daylight_through_a_10_nm_film_percent": 35, "width_of_hyperbolic_range_eV": 0.0, "absorption_of_a_small_sphere_in_water_um2_per_um3": {"400 to 700 nm": 24, "700 to 1350 nm": 6.9}, "mean_interband_ε2_from_800_to_2500_nm": 28}, "structure": {"cell": {"a": 5.321, "c": 3.949}, "sites": [["La", "2e", 0, 0.5, 0.5], ["Mn", "1a", 0, 0, 0], ["Au", "1c", 0.5, 0.5, 0], ["C", "1b", 0, 0, 0.5]], "relaxed_in": "r²SCAN", "starting_structure": "a calculated one from the Alexandria database"}, "ground_state": {"method": "r²SCAN", "program": "dft", "energy_above_hull_meV_per_atom": 38, "magnetic_order": "antiferromagnetic"}, "notes_on_the_results": {"notes": ["The free electrons' plasma energy is 2.93 eV (3.1 across c and 2.5 along c). The plasmon is given for light polarised across c, where the crystal conducts best. That polarisation's ε₁ first rises through zero at 3.20 eV, but with an ε₂ of 5.9 that is too damped to count as a plasmon. The lowest zero that is sharp, or has little loss, is the plasmon at 12.32 eV.", "Up to 8 eV, the mean ε₂ of the transitions between bands has a local peak of 8.4 at 4.9 eV. For light polarised across c, the ε₂ of the transitions between bands is already over 1 at 0.3 eV, the lowest energy that is looked at, so no onset is given. A clear window, in which it stays under 1 just above the plasmon, is looked for only where the plasmon lies under 5 eV.", "At 633 nm, by axis, ε is −3.2 + 12i across c and 4.0 + 17i along c. Depending on the polarisation, it reflects 52% across c and 47% along c, a contrast of 4 points by the unrounded values.", "Between 0.5 and 5 eV, a small sphere of it in water absorbs with its most prominent peak at 3.20 eV, where its cross-section for each volume is 42 μm² per μm³ and ε is 0.03 + 5.9i for the polarisation that absorbs most. By 5 eV that cross-section has risen further, to 58. The sphere's plasmon needs ε₁ near −3.5 and a small ε₂.", "From 0.66 eV to 1.50 eV, ε₁ is negative for one polarisation and positive for another, and that is the widest of several such stretches. But to count as hyperbolic it has to be larger in size than ε₂ in both, and no such range is 0.05 eV wide. Within that stretch it comes nearest at 1.09 eV, where ε is −9.1 + 30i across c and 9.6 + 30i along c."]}, "run_times": {"this_property": ["r²SCAN single point with independent-particle optics (10 atoms, 392 k-points, 196-point k-mesh for the optics, 183 bands, k·p interpolation between the k-points, spin-polarised): 50 s on 16 vCPUs (Intel Xeon)."]}}